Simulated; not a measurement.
{"formula": "ZnTiO3", "space_group": "R3c", "property": "point defect", "of": {"defect": "Al on Ti's site"}, "method": {"name": "HSE06 supercell at one k-point, with the atoms held where r²SCAN left them after a search in PBEsol, and corrected for its size", "program": "VASP 6.6.1, with our DFT code for the band gap and the permittivities, and pydefect 0.10.1 for the correction", "known_error": "Only two deep acceptors' levels were checked, which were 0.06 and 0.13 eV deeper than measured; it binds localised holes less deeply than our study in r²SCAN, by up to 2 eV in the widest gaps."}, "notes": ["Charges from +3 to −1 were calculated, in a supercell of 80 atoms whose images lie 10.2 Å apart. There, at one mean-value k-point, away from Γ, VASP relaxed twelve defect structures with PBEsol, and then, with r²SCAN, the best at each charge that the defect held. A relaxation stops, often at its first step in the second functional, once it is predicted to gain under 4 meV more in the first or 8 meV in the second, and that gain is counted. One that runs out of steps may have up to 50 meV left. The size correction (after Kumagai and Oba) uses a static permittivity of 28 to 37 by axis.", "This Al has no valence electron left to give once the defect's charge is −1, so at +1 the further holes are on the host's atoms, some of which may have formed a new bond. Only the nearest neighbours are listed, so longer bonds may be left out.", "In such a compound of Ti, HSE06's gap may be too wide as well as too narrow, and the levels' depths err with it.", "The remaining notes are on the crystal's structure and ground state.", "A real form can lie above another if it is made at high pressure or temperature. DFT can also misrank two forms, as r²SCAN puts rutile above anatase, and hcp Co above bcc.", "In a wide-gap oxide of Ti, V, Nb, Ta, Mo or W, the gap in r²SCAN is typically 0 to 15% below the measured edge of absorption, by our tests."], "caution": "Some of these results are doubtful; see the notes after them.", "values": {"host_band_gap_eV": 4.57, "stable_charges": [1, -1], "transition_levels": [{"charges": "+1/-1", "above_valence_band_eV": 0.69, "below_conduction_band_eV": 3.88}]}, "structure": {"cell": {"a": 5.083, "c": 13.752}, "sites": [["Zn", "6a", 0, 0, 0], ["Ti", "6a", 0, 0, 0.2204], ["O", "18b", 0.0429, 0.3434, 0.2829]], "relaxed_in": "r²SCAN", "starting_structure": "a calculated one from the Materials Project"}, "ground_state": {"method": "r²SCAN", "program": "our DFT code", "energy_above_hull_meV_per_atom": 35, "magnetic_order": "none"}, "notes_on_the_results": {"notes": ["VASP then ran HSE06 on three of the defect's structures and on the perfect cell, with the atoms held. Those are the states that were stable in r²SCAN or might become so, and the hybrid hasn't tested any other charge. The valence-band top is the perfect cell's highest level, moved by r²SCAN's step from its k-point to the true top, and the gap of 4.6 eV is HSE06's by our DFT code.", "As the Fermi level rises through the gap, the defect's charge goes from +1 to −1. (+1/−1) lies 0.69 eV above the valence-band top and 3.88 eV below the conduction-band bottom. It takes more than one electron at once (negative U), and there the charge 0 lies 0.12 eV higher.", "Counting from the valence-band top, the study from r²SCAN's energies, in the same gap, has (+1/0) unsettled at 0.46 eV; (0/−1) at 0.64 eV. That study's energy at a charge of 0 isn't plain r²SCAN's, whose self-interaction tends to spread a carrier. The trapped hole's energy is taken from its orbital, as calculated in the same structure without that carrier.", "At a charge of −1, it has 6 O at 1.89 to 2.01 Å, where Ti had 6 O at 1.86 to 2.12 Å. At a charge of +1, it has 6 O at 1.82 to 2.01 Å, where Ti had 6 O at 1.86 to 2.12 Å, and lies 0.4 Å off the site, and one O atom has moved 0.9 Å off its site.", "At a charge of +1, HSE06 leaves a force of 0.9 eV/Å, net of any in the perfect cell, on an atom, so that state might gain up to some tenths of an eV by relaxing. With self-interaction taken out, the study in r²SCAN traps a hole 0.64 eV from the valence-band top, at a charge of 0. Methods can differ by half an eV or more on such a carrier, even on one structure.", "The remaining notes are on the crystal's structure and ground state.", "Another structure of this formula, one from the Materials Project in space group R-3, lies 26 meV per atom below the crystal."]}, "run_times": {"this_property": ["Our DFT code, r²SCAN single point (10 atoms, 108 k-points): 6 s on 4 vCPUs (Intel Xeon 6975P-C).", "Our DFT code, HSE06 single point with band energies (10 atoms, 4×4×4 k-mesh, bands at 2 k-points): 19 s on 16 vCPUs (AMD EPYC).", "Our DFT code, r²SCAN single point with band energies (10 atoms, 6×6×6 k-mesh, bands at 4 k-points): 11 s on 4 vCPUs (AMD EPYC).", "Our DFT code, r²SCAN DFPT Γ-point phonons, permittivity and Born charges with their ground state (10 atoms, 108 k-points, further k-points of its own for the field's response): 24 s on 4 vCPUs (AMD EPYC 9R45).", "pydefect, finite-size charge corrections, 22 runs: 2 to 4 s each on 4 vCPUs, summing to 51 s.", "Its runs, timed or not, include those on the perfect crystal, and the semilocal search for the defect's structures."]}}